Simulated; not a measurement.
{"material": "amorphous Ba₀.₇Si₀.₃O₀.₉₅N₀.₂₄ on GaN", "family": "amorphous insulators on GaN and silicon carbide", "design": {"channel": "GaN", "host": "Ba", "guest": "Si", "share": 0.3, "nitrogen": 0.2}, "what": "one periodic stack of amorphous Ba₀.₇Si₀.₃O₀.₉₅N₀.₂₄ and GaN(0001), with two interfaces", "formula": "Ba35Ga120H18N134O53Si15", "method": "Quenched from the melt with the learned potential PET-MAD, and partly relaxed in r²SCAN with the channel's inner planes held. The barriers use this stack's line-up, HSE06 edges for the channel, and dielectric-dependent PBE0 edges for the vibrating glass. The channel is two mirrored halves, whose backs are capped with hydrogen and face each other across a gap.", "check_against_measurements": {"summary": "Barriers for holes were compared with 18 photoemission values from three groups, mostly of simple oxides on GaN. A change of insulator within one group's values was 0.63 eV off, against 1.03 eV for predicting no change, but among the metal oxides alone it was hardly better than predicting no change. Barriers for electrons failed the same check (1.6 eV off, no better than no change), and oxynitrides, the interface's own dipole and the other properties are unchecked.", "properties": {"barrier for holes": {"bar": "missed, with an error in a change of 0.63 eV, where 0.5 was allowed and predicting no change gives 1.03", "least_change_taken_as_resolved": "0.65 eV"}}, "failed": {"barrier for electrons": "an error in a change of 1.63 eV, against a bar of 0.50 and 1.60 for predicting no change"}}, "known_limit": "Against 12 measured cases on GaN and SiC, ten of this method's conduction edges were within about 0.8 eV, as often high as low. MgO's was about 3 eV too low, and that of an oxide of Al and Ti 1.5 eV too high. So a change in the barrier for electrons between insulators was no better than predicting none.", "caveats": ["By our own rule, a cell is partly crystallised if its cations' strongest Bragg peak is over half a perfect crystal's. Glassy ones have 0.15 to 0.4 of it, and some lie between.", "The hybrid's gaps of these glasses can miss those of real films by about 2 eV either way. Silica's is 9.9 eV against a measured 8.9 (Afanas'ev and Stesmans, 2000), and MgO's barriers on GaN are 2.3 eV for holes and 0.1 for electrons, against a measured 1.2 and 2.8 (Supardan and colleagues, 2019)."], "quench_ps": 13.8, "partly_crystallised": false, "strongest_bragg_peak_of_the_cations": 0.275, "barriers_ev": {"electrons": 0.65, "holes": 0.107}, "r2scan_gap_at_one_k_point_ev": 0.864, "largest_force_left_ev_angstrom": 0.177, "structure_from_learned_potential": {"lattice_angstrom": [[9.567, 5.524, 0.0], [-9.567, 5.524, 0.0], [0.0, 0.0, 53.477]], "sites_fractional": [["Ga", 0.0117, 0.5007, 0.5276], ["Ga", 0.1639, 0.8377, 0.5271], ["Ga", 0.9988, 0.0007, 0.5268], ["Ga", 0.1875, 0.3313, 0.5223], ["Ga", 0.3358, 0.6728, 0.5153], ["Ga", 0.3358, 0.1868, 0.5225], ["Ga", 0.4855, 0.4814, 0.5244], ["Ga", 0.656, 0.8222, 0.5275], ["Ga", 0.5008, 0.0238, 0.5287], ["Ga", 0.6805, 0.3578, 0.5251], ["Ga", 0.8142, 0.6389, 0.5262], ["Ga", 0.8367, 0.168, 0.528], ["N", 0.1682, 0.673, 0.513], ["N", 0.3284, 0.0081, 0.5138], ["N", 0.1593, 0.1571, 0.51], ["N", 0.3365, 0.5076, 0.5099], ["N", 0.5017, 0.8451, 0.5141], ["N", 0.509, 0.3348, 0.5101], ["N", 0.6563, 0.6573, 0.5138], ["N", 0.8255, 0.9941, 0.5152], ["N", 0.6749, 0.1795, 0.5149], ["N", 0.8537, 0.5029, 0.5107], ["N", 0.9878, 0.8244, 0.5157], ["N", 0.0115, 0.3319, 0.515], ["Ga", 0.1624, 0.6669, 0.4757], ["Ga", 0.3327, 0.0006, 0.4771], ["Ga", 0.1651, 0.1642, 0.4748], ["Ga", 0.3339, 0.499, 0.474], ["Ga", 0.5045, 0.8391, 0.4761], ["Ga", 0.5017, 0.3332, 0.4748], ["Ga", 0.6659, 0.6659, 0.477], ["Ga", 0.8329, 0.9998, 0.4777], ["Ga", 0.6683, 0.1692, 0.4777], ["Ga", 0.8355, 0.5002, 0.4756], ["Ga", 0.9977, 0.8319, 0.4778], ["Ga", 0.0005, 0.3331, 0.4774], ["N", 0.0, 0.5, 0.4641], ["N", 0.1667, 0.8333, 0.4641], ["N", 0.0, 0.0, 0.4641], ["N", 0.1667, 0.3333, 0.4641], ["N", 0.3333, 0.6667, 0.4641], ["N", 0.3333, 0.1667, 0.4641], ["N", 0.5, 0.5, 0.4641], ["N", 0.6667, 0.8333, 0.4641], ["N", 0.5, 0.0, 0.4641], ["N", 0.6667, 0.3333, 0.4641], ["N", 0.8333, 0.6667, 0.4641], ["N", 0.8333, 0.1667, 0.4641], ["Ga", 0.0, 0.5, 0.4275], ["Ga", 0.1667, 0.8333, 0.4275], ["Ga", 0.0, 0.0, 0.4275], ["Ga", 0.1667, 0.3333, 0.4275], ["Ga", 0.3333, 0.6667, 0.4275], ["Ga", 0.3333, 0.1667, 0.4275], ["Ga", 0.5, 0.5, 0.4275], ["Ga", 0.6667, 0.8333, 0.4275], ["Ga", 0.5, 0.0, 0.4275], ["Ga", 0.6667, 0.3333, 0.4275], ["Ga", 0.8333, 0.6667, 0.4275], ["Ga", 0.8333, 0.1667, 0.4275], ["N", 0.1667, 0.6667, 0.4156], ["N", 0.3333, 1.0, 0.4156], ["N", 0.1667, 0.1667, 0.4156], ["N", 0.3333, 0.5, 0.4156], ["N", 0.5, 0.8333, 0.4156], ["N", 0.5, 0.3333, 0.4156], ["N", 0.6667, 0.6667, 0.4156], ["N", 0.8333, 1.0, 0.4156], ["N", 0.6667, 0.1667, 0.4156], ["N", 0.8333, 0.5, 0.4156], ["N", 0.0, 0.8333, 0.4156], ["N", 1.0, 0.3333, 0.4156], ["Ga", 0.1667, 0.6667, 0.379], ["Ga", 0.3333, 1.0, 0.379], ["Ga", 0.1667, 0.1667, 0.379], ["Ga", 0.3333, 0.5, 0.379], ["Ga", 0.5, 0.8333, 0.379], ["Ga", 0.5, 0.3333, 0.379], ["Ga", 0.6667, 0.6667, 0.379], ["Ga", 0.8333, 1.0, 0.379], ["Ga", 0.6667, 0.1667, 0.379], ["Ga", 0.8333, 0.5, 0.379], ["Ga", 0.0, 0.8333, 0.379], ["Ga", 1.0, 0.3333, 0.379], ["N", 0.0, 0.5, 0.367], ["N", 0.1667, 0.8333, 0.367], ["N", 0.0, 0.0, 0.367], ["N", 0.1667, 0.3333, 0.367], ["N", 0.3333, 0.6667, 0.367], ["N", 0.3333, 0.1667, 0.367], ["N", 0.5, 0.5, 0.367], ["N", 0.6667, 0.8333, 0.367], ["N", 0.5, 0.0, 0.367], ["N", 0.6667, 0.3333, 0.367], ["N", 0.8333, 0.6667, 0.367], ["N", 0.8333, 0.1667, 0.367], ["Ga", 0.0, 0.5, 0.3304], ["Ga", 0.1667, 0.8333, 0.3304], ["Ga", 0.0, 0.0, 0.3304], ["Ga", 0.1667, 0.3333, 0.3304], ["Ga", 0.3333, 0.6667, 0.3304], ["Ga", 0.3333, 0.1667, 0.3304], ["Ga", 0.5, 0.5, 0.3304], ["Ga", 0.6667, 0.8333, 0.3304], ["Ga", 0.5, 0.0, 0.3304], ["Ga", 0.6667, 0.3333, 0.3304], ["Ga", 0.8333, 0.6667, 0.3304], ["Ga", 0.8333, 0.1667, 0.3304], ["N", 0.1667, 0.6667, 0.3184], ["N", 0.3333, 1.0, 0.3184], ["N", 0.1667, 0.1667, 0.3184], ["N", 0.3333, 0.5, 0.3184], ["N", 0.5, 0.8333, 0.3184], ["N", 0.5, 0.3333, 0.3184], ["N", 0.6667, 0.6667, 0.3184], ["N", 0.8333, 1.0, 0.3184], ["N", 0.6667, 0.1667, 0.3184], ["N", 0.8333, 0.5, 0.3184], ["N", 0.0, 0.8333, 0.3184], ["N", 1.0, 0.3333, 0.3184], ["H", 0.3333, 1.0, 0.2994], ["H", 0.1667, 0.1667, 0.2994], ["H", 0.3333, 0.5, 0.2994], ["H", 0.5, 0.8333, 0.2994], ["H", 0.6667, 0.6667, 0.2994], ["H", 0.6667, 0.1667, 0.2994], ["H", 0.8333, 0.5, 0.2994], ["H", 0.0, 0.8333, 0.2994], ["H", 1.0, 0.3333, 0.2994], ["Ga", 0.991, 0.4929, 0.0019], ["Ga", 0.1653, 0.8312, 0.997], ["Ga", 0.9972, 0.9962, 0.0006], ["Ga", 0.1665, 0.3415, 0.9973], ["Ga", 0.3377, 0.6713, 0.9976], ["Ga", 0.3344, 0.1654, 0.0073], ["Ga", 0.4949, 0.4902, 0.9995], ["Ga", 0.6636, 0.8367, 0.0011], ["Ga", 0.5063, 0.0198, 0.0012], ["Ga", 0.6518, 0.3128, 0.0021], ["Ga", 0.825, 0.6609, 0.9957], ["Ga", 0.8389, 0.1659, 0.0037], ["N", 0.1636, 0.6636, 0.0103], ["N", 0.3295, 0.9956, 0.0127], ["N", 0.1662, 0.1684, 0.0105], ["N", 0.3336, 0.5021, 0.0112], ["N", 0.4989, 0.8436, 0.0113], ["N", 0.4989, 0.3308, 0.0146], ["N", 0.6614, 0.6653, 0.0104], ["N", 0.8345, 0.9976, 0.0135], ["N", 0.6767, 0.1658, 0.0151], ["N", 0.8202, 0.4927, 0.0109], ["N", 0.9961, 0.8275, 0.0103], ["N", 0.0024, 0.3326, 0.0136], ["Ga", 0.1673, 0.6667, 0.0475], ["Ga", 0.3323, 0.9968, 0.0495], ["Ga", 0.1646, 0.1677, 0.0487], ["Ga", 0.3332, 0.5005, 0.0477], ["Ga", 0.4994, 0.834, 0.0481], ["Ga", 0.5016, 0.3353, 0.0504], ["Ga", 0.6668, 0.6662, 0.0476], ["Ga", 0.8332, 0.9992, 0.0495], ["Ga", 0.6679, 0.1665, 0.0505], ["Ga", 0.8316, 0.5001, 0.048], ["Ga", 0.9993, 0.8313, 0.0474], ["Ga", 0.0012, 0.3338, 0.0494], ["N", 0.0, 0.5, 0.0605], ["N", 0.1667, 0.8333, 0.0605], ["N", 0.0, 0.0, 0.0605], ["N", 0.1667, 0.3333, 0.0605], ["N", 0.3333, 0.6667, 0.0605], ["N", 0.3333, 0.1667, 0.0605], ["N", 0.5, 0.5, 0.0605], ["N", 0.6667, 0.8333, 0.0605], ["N", 0.5, 0.0, 0.0605], ["N", 0.6667, 0.3333, 0.0605], ["N", 0.8333, 0.6667, 0.0605], ["N", 0.8333, 0.1667, 0.0605], ["Ga", 0.0, 0.5, 0.0971], ["Ga", 0.1667, 0.8333, 0.0971], ["Ga", 0.0, 0.0, 0.0971], ["Ga", 0.1667, 0.3333, 0.0971], ["Ga", 0.3333, 0.6667, 0.0971], ["Ga", 0.3333, 0.1667, 0.0971], ["Ga", 0.5, 0.5, 0.0971], ["Ga", 0.6667, 0.8333, 0.0971], ["Ga", 0.5, 0.0, 0.0971], ["Ga", 0.6667, 0.3333, 0.0971], ["Ga", 0.8333, 0.6667, 0.0971], ["Ga", 0.8333, 0.1667, 0.0971], ["N", 0.1667, 0.6667, 0.1091], ["N", 0.3333, 1.0, 0.1091], ["N", 0.1667, 0.1667, 0.1091], ["N", 0.3333, 0.5, 0.1091], ["N", 0.5, 0.8333, 0.1091], ["N", 0.5, 0.3333, 0.1091], ["N", 0.6667, 0.6667, 0.1091], ["N", 0.8333, 1.0, 0.1091], ["N", 0.6667, 0.1667, 0.1091], ["N", 0.8333, 0.5, 0.1091], ["N", 0.0, 0.8333, 0.1091], ["N", 1.0, 0.3333, 0.1091], ["Ga", 0.1667, 0.6667, 0.1457], ["Ga", 0.3333, 1.0, 0.1457], ["Ga", 0.1667, 0.1667, 0.1457], ["Ga", 0.3333, 0.5, 0.1457], ["Ga", 0.5, 0.8333, 0.1457], ["Ga", 0.5, 0.3333, 0.1457], ["Ga", 0.6667, 0.6667, 0.1457], ["Ga", 0.8333, 1.0, 0.1457], ["Ga", 0.6667, 0.1667, 0.1457], ["Ga", 0.8333, 0.5, 0.1457], ["Ga", 0.0, 0.8333, 0.1457], ["Ga", 1.0, 0.3333, 0.1457], ["N", 0.0, 0.5, 0.1577], ["N", 0.1667, 0.8333, 0.1577], ["N", 0.0, 0.0, 0.1577], ["N", 0.1667, 0.3333, 0.1577], ["N", 0.3333, 0.6667, 0.1577], ["N", 0.3333, 0.1667, 0.1577], ["N", 0.5, 0.5, 0.1577], ["N", 0.6667, 0.8333, 0.1577], ["N", 0.5, 0.0, 0.1577], ["N", 0.6667, 0.3333, 0.1577], ["N", 0.8333, 0.6667, 0.1577], ["N", 0.8333, 0.1667, 0.1577], ["Ga", 0.0, 0.5, 0.1943], ["Ga", 0.1667, 0.8333, 0.1943], ["Ga", 0.0, 0.0, 0.1943], ["Ga", 0.1667, 0.3333, 0.1943], ["Ga", 0.3333, 0.6667, 0.1943], ["Ga", 0.3333, 0.1667, 0.1943], ["Ga", 0.5, 0.5, 0.1943], ["Ga", 0.6667, 0.8333, 0.1943], ["Ga", 0.5, 0.0, 0.1943], ["Ga", 0.6667, 0.3333, 0.1943], ["Ga", 0.8333, 0.6667, 0.1943], ["Ga", 0.8333, 0.1667, 0.1943], ["N", 0.1667, 0.6667, 0.2062], ["N", 0.3333, 1.0, 0.2062], ["N", 0.1667, 0.1667, 0.2062], ["N", 0.3333, 0.5, 0.2062], ["N", 0.5, 0.8333, 0.2062], ["N", 0.5, 0.3333, 0.2062], ["N", 0.6667, 0.6667, 0.2062], ["N", 0.8333, 1.0, 0.2062], ["N", 0.6667, 0.1667, 0.2062], ["N", 0.8333, 0.5, 0.2062], ["N", 0.0, 0.8333, 0.2062], ["N", 1.0, 0.3333, 0.2062], ["H", 0.3333, 1.0, 0.2253], ["H", 0.1667, 0.1667, 0.2253], ["H", 0.3333, 0.5, 0.2253], ["H", 0.5, 0.8333, 0.2253], ["H", 0.6667, 0.6667, 0.2253], ["H", 0.6667, 0.1667, 0.2253], ["H", 0.8333, 0.5, 0.2253], ["H", 0.0, 0.8333, 0.2253], ["H", 1.0, 0.3333, 0.2253], ["Si", 0.27, 0.4096, 0.8969], ["Ba", 0.8445, 0.1628, 0.8909], ["Si", 0.7558, 0.9175, 0.832], ["O", 0.4364, 0.3372, 0.7837], ["Ba", 0.1663, 0.6276, 0.9372], ["O", 0.9449, 0.3414, 0.9268], ["Si", 0.2295, 0.6644, 0.7314], ["Ba", 0.6278, 0.5673, 0.8107], ["O", 0.0474, 0.5089, 0.5619], ["O", 0.6138, 0.7774, 0.5615], ["O", 0.7196, 0.7706, 0.8471], ["O", 0.9915, 0.9034, 0.615], ["Ba", 0.2239, 0.3608, 0.7671], ["N", 0.136, 0.3408, 0.9628], ["Ba", 0.458, 0.2238, 0.8799], ["N", 0.4832, 0.034, 0.6613], ["O", 0.4707, 0.7722, 0.6617], ["Ba", 0.8969, 0.6477, 0.7287], ["Si", 0.3102, 0.5709, 0.8188], ["O", 0.0315, 0.0462, 0.5602], ["O", 0.7151, 0.8771, 0.8025], ["O", 0.07, 0.0844, 0.7502], ["Ba", 0.5659, 0.7516, 0.7605], ["Ba", 0.4364, 0.969, 0.8286], ["O", 0.4148, 0.6056, 0.7953], ["N", 0.7086, 0.986, 0.6381], ["Si", 0.8314, 0.0053, 0.955], ["Ba", 0.3797, 0.8, 0.5753], ["O", 0.7213, 0.5497, 0.6197], ["O", 0.2533, 0.972, 0.8629], ["N", 0.0953, 0.5531, 0.7107], ["Ba", 0.1318, 0.5665, 0.8677], ["Si", 0.2734, 0.3376, 0.638], ["O", 0.3041, 0.5702, 0.9034], ["O", 0.4239, 0.9003, 0.6215], ["O", 0.2184, 0.0903, 0.7998], ["Ba", 0.5906, 0.0316, 0.704], ["Si", 0.9593, 0.3872, 0.7195], ["O", 0.2828, 0.6982, 0.8275], ["O", 0.3959, 0.3535, 0.6579], ["O", 0.8472, 0.178, 0.5629], ["Ba", 0.72, 0.3888, 0.9412], ["N", 0.3965, 0.3847, 0.9078], ["O", 0.442, 0.2381, 0.8291], ["O", 0.9203, 0.6729, 0.814], ["N", 0.3481, 0.8182, 0.7174], ["O", 0.1735, 0.3762, 0.6546], ["Ba", 0.949, 0.8981, 0.7872], ["Ba", 0.5455, 0.5297, 0.5838], ["O", 0.4671, 0.1628, 0.7218], ["Ba", 0.6364, 0.3698, 0.65], ["O", 0.8143, 0.648, 0.9617], ["N", 0.8946, 0.9938, 0.7078], ["Ba", 0.9784, 0.8139, 0.852], ["Ba", 0.2565, 0.0753, 0.5796], ["Si", 0.4071, 0.0316, 0.6333], ["O", 0.9453, 0.4343, 0.969], ["Si", 0.5416, 0.9197, 0.6458], ["Si", 0.0974, 0.0005, 0.6363], ["Ba", 0.5283, 0.6262, 0.9407], ["O", 0.4635, 0.113, 0.787], ["Ba", 0.1996, 0.7664, 0.6768], ["Ba", 0.6164, 0.3206, 0.754], ["N", 0.7195, 0.4897, 0.5543], ["Ba", 0.8135, 0.9666, 0.5862], ["N", 0.0258, 0.279, 0.7278], ["Ba", 0.5108, 0.7381, 0.8722], ["Ba", 0.9456, 0.6486, 0.5842], ["O", 0.1871, 0.854, 0.9635], ["Ba", 0.4739, 0.9894, 0.9348], ["Ba", 0.11, 0.3307, 0.5784], ["O", 0.971, 0.0067, 0.9661], ["O", 0.8369, 0.7372, 0.6885], ["Si", 0.9606, 0.9007, 0.6924], ["O", 0.173, 0.1687, 0.6284], ["N", 0.1215, 0.3126, 0.8821], ["O", 0.9265, 0.0177, 0.8343], ["O", 0.1642, 0.8303, 0.5616], ["N", 0.4853, 0.044, 0.563], ["O", 0.5467, 0.1702, 0.9755], ["Ba", 0.0151, 0.5478, 0.7903], ["O", 0.275, 0.0125, 0.9122], ["O", 0.1545, 0.7008, 0.7554], ["Ba", 0.3394, 0.5482, 0.6882], ["O", 0.3272, 0.4233, 0.6124], ["O", 0.0889, 0.8968, 0.7082], ["O", 0.1556, 0.4343, 0.8117], ["O", 0.6868, 0.8829, 0.9672], ["O", 0.4782, 0.4281, 0.9674], ["O", 0.2362, 0.9731, 0.6374], ["Ba", 0.9281, 0.1775, 0.6663], ["Ba", 0.2716, 0.2163, 0.9446], ["N", 0.3318, 0.3385, 0.5486], ["O", 0.3149, 0.5817, 0.7402], ["Si", 0.9911, 0.1168, 0.7282], ["O", 0.4763, 0.1743, 0.6177], ["O", 0.3734, 0.6947, 0.9643], ["N", 0.0818, 0.7431, 0.8943], ["O", 0.8461, 0.1587, 0.966], ["O", 0.3702, 0.5291, 0.8434], ["O", 0.7291, 0.6499, 0.763], ["Si", 0.9816, 0.3205, 0.9548], ["Ba", 0.3104, 0.1313, 0.6867], ["O", 0.8224, 0.9897, 0.9254], ["Ba", 0.1764, 0.2367, 0.8383], ["Ba", 0.9997, 0.8392, 0.9331], ["Ba", 0.2706, 0.9708, 0.7486], ["O", 0.8817, 0.4089, 0.7449], ["O", 0.8391, 0.311, 0.6976], ["Si", 0.3886, 0.1948, 0.8001], ["Si", 0.2393, 0.8912, 0.8898], ["Ba", 0.749, 0.7658, 0.6455], ["N", 0.0283, 0.981, 0.6647], ["Ba", 0.6809, 0.2471, 0.5821], ["O", 0.6289, 0.203, 0.9087], ["O", 0.3712, 0.8584, 0.8908], ["O", 0.6663, 0.9785, 0.8466]]}, "structure_after_r2scan": {"lattice_angstrom": [[9.567, 5.524, 0.0], [-9.567, 5.524, 0.0], [0.0, 0.0, 53.477]], "sites_fractional": [["Ga", 0.0113, 0.4986, 0.5267], ["Ga", 0.1626, 0.8348, 0.527], ["Ga", 0.9983, 0.9992, 0.5254], ["Ga", 0.1872, 0.3301, 0.5226], ["Ga", 0.3356, 0.6723, 0.5163], ["Ga", 0.3349, 0.186, 0.5229], ["Ga", 0.4867, 0.4807, 0.525], ["Ga", 0.6519, 0.8188, 0.5268], ["Ga", 0.5001, 0.0185, 0.5288], ["Ga", 0.6797, 0.3565, 0.526], ["Ga", 0.8139, 0.6391, 0.5258], ["Ga", 0.8358, 0.1682, 0.5271], ["N", 0.1677, 0.6716, 0.5128], ["N", 0.3277, 0.0068, 0.5143], ["N", 0.1598, 0.1572, 0.5097], ["N", 0.3369, 0.5073, 0.5104], ["N", 0.5006, 0.8443, 0.5135], ["N", 0.5086, 0.3337, 0.5104], ["N", 0.656, 0.6565, 0.5134], ["N", 0.8238, 0.9925, 0.5149], ["N", 0.6727, 0.1781, 0.5149], ["N", 0.8519, 0.5007, 0.5108], ["N", 0.988, 0.8229, 0.5152], ["N", 0.0115, 0.331, 0.5145], ["Ga", 0.163, 0.6669, 0.4758], ["Ga", 0.3327, 0.0009, 0.4774], ["Ga", 0.1655, 0.1646, 0.4747], ["Ga", 0.3341, 0.4993, 0.4744], ["Ga", 0.5038, 0.8386, 0.4761], ["Ga", 0.5018, 0.3332, 0.4751], ["Ga", 0.6656, 0.6655, 0.4769], ["Ga", 0.8323, 0.9994, 0.4776], ["Ga", 0.6677, 0.1694, 0.4778], ["Ga", 0.8352, 0.4997, 0.4757], ["Ga", 0.9976, 0.8314, 0.4777], ["Ga", 0.0008, 0.3329, 0.4773], ["N", 0.0, 0.5, 0.4641], ["N", 0.1667, 0.8333, 0.4641], ["N", 0.0, 0.0, 0.4641], ["N", 0.1667, 0.3333, 0.4641], ["N", 0.3333, 0.6667, 0.4641], ["N", 0.3333, 0.1667, 0.4641], ["N", 0.5, 0.5, 0.4641], ["N", 0.6667, 0.8333, 0.4641], ["N", 0.5, 0.0, 0.4641], ["N", 0.6667, 0.3333, 0.4641], ["N", 0.8333, 0.6667, 0.4641], ["N", 0.8333, 0.1667, 0.4641], ["Ga", 0.0, 0.5, 0.4275], ["Ga", 0.1667, 0.8333, 0.4275], ["Ga", 0.0, 0.0, 0.4275], ["Ga", 0.1667, 0.3333, 0.4275], ["Ga", 0.3333, 0.6667, 0.4275], ["Ga", 0.3333, 0.1667, 0.4275], ["Ga", 0.5, 0.5, 0.4275], ["Ga", 0.6667, 0.8333, 0.4275], ["Ga", 0.5, 0.0, 0.4275], ["Ga", 0.6667, 0.3333, 0.4275], ["Ga", 0.8333, 0.6667, 0.4275], ["Ga", 0.8333, 0.1667, 0.4275], ["N", 0.1667, 0.6667, 0.4156], ["N", 0.3333, 1.0, 0.4156], ["N", 0.1667, 0.1667, 0.4156], ["N", 0.3333, 0.5, 0.4156], ["N", 0.5, 0.8333, 0.4156], ["N", 0.5, 0.3333, 0.4156], ["N", 0.6667, 0.6667, 0.4156], ["N", 0.8333, 1.0, 0.4156], ["N", 0.6667, 0.1667, 0.4156], ["N", 0.8333, 0.5, 0.4156], ["N", 0.0, 0.8333, 0.4156], ["N", 1.0, 0.3333, 0.4156], ["Ga", 0.1667, 0.6667, 0.379], ["Ga", 0.3333, 1.0, 0.379], ["Ga", 0.1667, 0.1667, 0.379], ["Ga", 0.3333, 0.5, 0.379], ["Ga", 0.5, 0.8333, 0.379], ["Ga", 0.5, 0.3333, 0.379], ["Ga", 0.6667, 0.6667, 0.379], ["Ga", 0.8333, 1.0, 0.379], ["Ga", 0.6667, 0.1667, 0.379], ["Ga", 0.8333, 0.5, 0.379], ["Ga", 0.0, 0.8333, 0.379], ["Ga", 1.0, 0.3333, 0.379], ["N", 0.0, 0.5, 0.367], ["N", 0.1667, 0.8333, 0.367], ["N", 0.0, 0.0, 0.367], ["N", 0.1667, 0.3333, 0.367], ["N", 0.3333, 0.6667, 0.367], ["N", 0.3333, 0.1667, 0.367], ["N", 0.5, 0.5, 0.367], ["N", 0.6667, 0.8333, 0.367], ["N", 0.5, 0.0, 0.367], ["N", 0.6667, 0.3333, 0.367], ["N", 0.8333, 0.6667, 0.367], ["N", 0.8333, 0.1667, 0.367], ["Ga", 0.0, 0.5, 0.3304], ["Ga", 0.1667, 0.8333, 0.3304], ["Ga", 0.0, 0.0, 0.3304], ["Ga", 0.1667, 0.3333, 0.3304], ["Ga", 0.3333, 0.6667, 0.3304], ["Ga", 0.3333, 0.1667, 0.3304], ["Ga", 0.5, 0.5, 0.3304], ["Ga", 0.6667, 0.8333, 0.3304], ["Ga", 0.5, 0.0, 0.3304], ["Ga", 0.6667, 0.3333, 0.3304], ["Ga", 0.8333, 0.6667, 0.3304], ["Ga", 0.8333, 0.1667, 0.3304], ["N", 0.1667, 0.6667, 0.3184], ["N", 0.3333, 1.0, 0.3184], ["N", 0.1667, 0.1667, 0.3184], ["N", 0.3333, 0.5, 0.3184], ["N", 0.5, 0.8333, 0.3184], ["N", 0.5, 0.3333, 0.3184], ["N", 0.6667, 0.6667, 0.3184], ["N", 0.8333, 1.0, 0.3184], ["N", 0.6667, 0.1667, 0.3184], ["N", 0.8333, 0.5, 0.3184], ["N", 0.0, 0.8333, 0.3184], ["N", 1.0, 0.3333, 0.3184], ["H", 0.3333, 1.0, 0.2994], ["H", 0.1667, 0.1667, 0.2994], ["H", 0.3333, 0.5, 0.2994], ["H", 0.5, 0.8333, 0.2994], ["H", 0.6667, 0.6667, 0.2994], ["H", 0.6667, 0.1667, 0.2994], ["H", 0.8333, 0.5, 0.2994], ["H", 0.0, 0.8333, 0.2994], ["H", 1.0, 0.3333, 0.2994], ["Ga", 0.9924, 0.4938, 0.0014], ["Ga", 0.1659, 0.8314, 0.9967], ["Ga", 0.9985, 0.997, 0.0004], ["Ga", 0.1679, 0.3423, 0.997], ["Ga", 0.3387, 0.6717, 0.9971], ["Ga", 0.3365, 0.1664, 0.0065], ["Ga", 0.4963, 0.4914, 0.9992], ["Ga", 0.665, 0.8382, 0.0005], ["Ga", 0.5062, 0.0192, 0.0012], ["Ga", 0.6519, 0.3142, 0.0015], ["Ga", 0.826, 0.6617, 0.9954], ["Ga", 0.8394, 0.1669, 0.0031], ["N", 0.1647, 0.6639, 0.0102], ["N", 0.3304, 0.9963, 0.0126], ["N", 0.1676, 0.169, 0.0105], ["N", 0.3349, 0.5029, 0.0111], ["N", 0.5002, 0.8439, 0.0111], ["N", 0.5, 0.3318, 0.0145], ["N", 0.6629, 0.6671, 0.0102], ["N", 0.8354, 0.9992, 0.0131], ["N", 0.677, 0.1667, 0.0147], ["N", 0.8215, 0.4932, 0.0106], ["N", 0.997, 0.8283, 0.0102], ["N", 0.0027, 0.333, 0.0133], ["Ga", 0.1675, 0.6667, 0.0474], ["Ga", 0.3322, 0.9973, 0.0493], ["Ga", 0.1651, 0.1678, 0.0485], ["Ga", 0.3333, 0.5006, 0.0475], ["Ga", 0.4995, 0.8341, 0.048], ["Ga", 0.5014, 0.3352, 0.0502], ["Ga", 0.6668, 0.6665, 0.0474], ["Ga", 0.8331, 0.9994, 0.0492], ["Ga", 0.6681, 0.1667, 0.0502], ["Ga", 0.8315, 0.5001, 0.0477], ["Ga", 0.9993, 0.8313, 0.0473], ["Ga", 0.0011, 0.3337, 0.0491], ["N", 0.0, 0.5, 0.0605], ["N", 0.1667, 0.8333, 0.0605], ["N", 0.0, 0.0, 0.0605], ["N", 0.1667, 0.3333, 0.0605], ["N", 0.3333, 0.6667, 0.0605], ["N", 0.3333, 0.1667, 0.0605], ["N", 0.5, 0.5, 0.0605], ["N", 0.6667, 0.8333, 0.0605], ["N", 0.5, 0.0, 0.0605], ["N", 0.6667, 0.3333, 0.0605], ["N", 0.8333, 0.6667, 0.0605], ["N", 0.8333, 0.1667, 0.0605], ["Ga", 0.0, 0.5, 0.0971], ["Ga", 0.1667, 0.8333, 0.0971], ["Ga", 0.0, 0.0, 0.0971], ["Ga", 0.1667, 0.3333, 0.0971], ["Ga", 0.3333, 0.6667, 0.0971], ["Ga", 0.3333, 0.1667, 0.0971], ["Ga", 0.5, 0.5, 0.0971], ["Ga", 0.6667, 0.8333, 0.0971], ["Ga", 0.5, 0.0, 0.0971], ["Ga", 0.6667, 0.3333, 0.0971], ["Ga", 0.8333, 0.6667, 0.0971], ["Ga", 0.8333, 0.1667, 0.0971], ["N", 0.1667, 0.6667, 0.1091], ["N", 0.3333, 1.0, 0.1091], ["N", 0.1667, 0.1667, 0.1091], ["N", 0.3333, 0.5, 0.1091], ["N", 0.5, 0.8333, 0.1091], ["N", 0.5, 0.3333, 0.1091], ["N", 0.6667, 0.6667, 0.1091], ["N", 0.8333, 1.0, 0.1091], ["N", 0.6667, 0.1667, 0.1091], ["N", 0.8333, 0.5, 0.1091], ["N", 0.0, 0.8333, 0.1091], ["N", 1.0, 0.3333, 0.1091], ["Ga", 0.1667, 0.6667, 0.1457], ["Ga", 0.3333, 1.0, 0.1457], ["Ga", 0.1667, 0.1667, 0.1457], ["Ga", 0.3333, 0.5, 0.1457], ["Ga", 0.5, 0.8333, 0.1457], ["Ga", 0.5, 0.3333, 0.1457], ["Ga", 0.6667, 0.6667, 0.1457], ["Ga", 0.8333, 1.0, 0.1457], ["Ga", 0.6667, 0.1667, 0.1457], ["Ga", 0.8333, 0.5, 0.1457], ["Ga", 0.0, 0.8333, 0.1457], ["Ga", 1.0, 0.3333, 0.1457], ["N", 0.0, 0.5, 0.1577], ["N", 0.1667, 0.8333, 0.1577], ["N", 0.0, 0.0, 0.1577], ["N", 0.1667, 0.3333, 0.1577], ["N", 0.3333, 0.6667, 0.1577], ["N", 0.3333, 0.1667, 0.1577], ["N", 0.5, 0.5, 0.1577], ["N", 0.6667, 0.8333, 0.1577], ["N", 0.5, 0.0, 0.1577], ["N", 0.6667, 0.3333, 0.1577], ["N", 0.8333, 0.6667, 0.1577], ["N", 0.8333, 0.1667, 0.1577], ["Ga", 0.0, 0.5, 0.1943], ["Ga", 0.1667, 0.8333, 0.1943], ["Ga", 0.0, 0.0, 0.1943], ["Ga", 0.1667, 0.3333, 0.1943], ["Ga", 0.3333, 0.6667, 0.1943], ["Ga", 0.3333, 0.1667, 0.1943], ["Ga", 0.5, 0.5, 0.1943], ["Ga", 0.6667, 0.8333, 0.1943], ["Ga", 0.5, 0.0, 0.1943], ["Ga", 0.6667, 0.3333, 0.1943], ["Ga", 0.8333, 0.6667, 0.1943], ["Ga", 0.8333, 0.1667, 0.1943], ["N", 0.1667, 0.6667, 0.2062], ["N", 0.3333, 1.0, 0.2062], ["N", 0.1667, 0.1667, 0.2062], ["N", 0.3333, 0.5, 0.2062], ["N", 0.5, 0.8333, 0.2062], ["N", 0.5, 0.3333, 0.2062], ["N", 0.6667, 0.6667, 0.2062], ["N", 0.8333, 1.0, 0.2062], ["N", 0.6667, 0.1667, 0.2062], ["N", 0.8333, 0.5, 0.2062], ["N", 0.0, 0.8333, 0.2062], ["N", 1.0, 0.3333, 0.2062], ["H", 0.3333, 1.0, 0.2253], ["H", 0.1667, 0.1667, 0.2253], ["H", 0.3333, 0.5, 0.2253], ["H", 0.5, 0.8333, 0.2253], ["H", 0.6667, 0.6667, 0.2253], ["H", 0.6667, 0.1667, 0.2253], ["H", 0.8333, 0.5, 0.2253], ["H", 0.0, 0.8333, 0.2253], ["H", 1.0, 0.3333, 0.2253], ["Si", 0.2773, 0.4121, 0.8962], ["Ba", 0.8542, 0.169, 0.8902], ["Si", 0.77, 0.9498, 0.8319], ["O", 0.4333, 0.3702, 0.7855], ["Ba", 0.1733, 0.6309, 0.9356], ["O", 0.9551, 0.3461, 0.9261], ["Si", 0.24, 0.7326, 0.7302], ["Ba", 0.6358, 0.6122, 0.8094], ["O", 0.0479, 0.5072, 0.5609], ["O", 0.6013, 0.7691, 0.5605], ["O", 0.7371, 0.8054, 0.8471], ["O", 0.0141, 0.984, 0.615], ["Ba", 0.2463, 0.4254, 0.7645], ["N", 0.1418, 0.3432, 0.9624], ["Ba", 0.4595, 0.2239, 0.8794], ["N", 0.511, 0.1259, 0.6593], ["O", 0.4896, 0.8585, 0.6594], ["Ba", 0.9068, 0.7135, 0.7264], ["Si", 0.3283, 0.6071, 0.8179], ["O", 0.0303, 0.0401, 0.5587], ["O", 0.7226, 0.9074, 0.8025], ["O", 0.0741, 0.1487, 0.7497], ["Ba", 0.5807, 0.8078, 0.7584], ["Ba", 0.4561, 0.9994, 0.825], ["O", 0.4218, 0.6563, 0.7927], ["N", 0.7091, 0.0615, 0.6297], ["Si", 0.8357, 0.0078, 0.9545], ["Ba", 0.3741, 0.7961, 0.58], ["O", 0.7368, 0.6182, 0.6201], ["O", 0.2756, 0.9698, 0.8626], ["N", 0.1049, 0.6236, 0.7095], ["Ba", 0.1367, 0.5759, 0.8673], ["Si", 0.2769, 0.4233, 0.637], ["O", 0.3162, 0.5737, 0.902], ["O", 0.413, 0.9775, 0.6213], ["O", 0.2315, 0.1099, 0.7978], ["Ba", 0.5968, 0.1101, 0.7038], ["Si", 0.9716, 0.4575, 0.7186], ["O", 0.3129, 0.7313, 0.8317], ["O", 0.4054, 0.442, 0.6556], ["O", 0.8476, 0.1796, 0.5615], ["Ba", 0.7245, 0.3894, 0.9404], ["N", 0.3981, 0.3806, 0.9079], ["O", 0.4494, 0.251, 0.8286], ["O", 0.9292, 0.7183, 0.8099], ["N", 0.3563, 0.8847, 0.7151], ["O", 0.1773, 0.4592, 0.6542], ["Ba", 0.9658, 0.9492, 0.7864], ["Ba", 0.5402, 0.5258, 0.5857], ["O", 0.4687, 0.2426, 0.7197], ["Ba", 0.6483, 0.4399, 0.6511], ["O", 0.8153, 0.6484, 0.9614], ["N", 0.8907, 0.0589, 0.7084], ["Ba", 1.0, 0.8483, 0.8506], ["Ba", 0.2459, 0.0661, 0.5795], ["Si", 0.4135, 0.1169, 0.6341], ["O", 0.9512, 0.438, 0.9683], ["Si", 0.5515, 0.0031, 0.6429], ["Si", 0.1049, 0.0853, 0.6372], ["Ba", 0.5294, 0.625, 0.9399], ["O", 0.484, 0.159, 0.7837], ["Ba", 0.2094, 0.8459, 0.6763], ["Ba", 0.6277, 0.3923, 0.7535], ["N", 0.7174, 0.4951, 0.5539], ["Ba", 0.8125, 0.9661, 0.5827], ["N", 0.0373, 0.3481, 0.7266], ["Ba", 0.5128, 0.7587, 0.8705], ["Ba", 0.9405, 0.6355, 0.5833], ["O", 0.1884, 0.8533, 0.9633], ["Ba", 0.4756, 0.9905, 0.9356], ["Ba", 0.1049, 0.3304, 0.5789], ["O", 0.9737, 0.0075, 0.9659], ["O", 0.8408, 0.809, 0.6868], ["Si", 0.9607, 0.9735, 0.6916], ["O", 0.175, 0.252, 0.6285], ["N", 0.1335, 0.322, 0.8796], ["O", 0.9412, 0.0504, 0.8322], ["O", 0.1596, 0.8235, 0.5616], ["N", 0.4847, 0.0333, 0.5632], ["O", 0.5452, 0.1728, 0.9748], ["Ba", 0.0307, 0.5955, 0.7873], ["O", 0.2746, 0.0152, 0.9117], ["O", 0.1675, 0.7694, 0.7545], ["Ba", 0.3561, 0.6342, 0.6864], ["O", 0.3213, 0.5052, 0.6107], ["O", 0.0944, 0.971, 0.7058], ["O", 0.1703, 0.4779, 0.8109], ["O", 0.6898, 0.8862, 0.9665], ["O", 0.4836, 0.4311, 0.9671], ["O", 0.2491, 0.0696, 0.6424], ["Ba", 0.9287, 0.2537, 0.6643], ["Ba", 0.2783, 0.2167, 0.9446], ["N", 0.3294, 0.3338, 0.5486], ["O", 0.3257, 0.6493, 0.7383], ["Si", 0.9944, 0.1833, 0.7281], ["O", 0.475, 0.2512, 0.616], ["O", 0.3763, 0.697, 0.9639], ["N", 0.0769, 0.7482, 0.8924], ["O", 0.8504, 0.1617, 0.9652], ["O", 0.3996, 0.5528, 0.8386], ["O", 0.7106, 0.6736, 0.7585], ["Si", 0.9879, 0.3244, 0.9545], ["Ba", 0.3043, 0.2248, 0.6873], ["O", 0.8305, 0.9932, 0.9248], ["Ba", 0.1955, 0.2735, 0.835], ["Ba", 0.0009, 0.8401, 0.9325], ["Ba", 0.2802, 0.0388, 0.7472], ["O", 0.8949, 0.4775, 0.7441], ["O", 0.8495, 0.3841, 0.6967], ["Si", 0.4001, 0.2238, 0.7993], ["Si", 0.2413, 0.8906, 0.8903], ["Ba", 0.7538, 0.8386, 0.6439], ["N", 0.0219, 0.0638, 0.6643], ["Ba", 0.6724, 0.221, 0.5861], ["O", 0.6336, 0.2029, 0.9081], ["O", 0.3602, 0.8435, 0.8956], ["O", 0.6817, 0.012, 0.8464]]}, "definitions": "The barrier for holes is the channel's valence edge less the insulator's, and that for electrons is the insulator's conduction edge less the channel's. By our own rule, the glass's valence edge passes over one filled level for every 20 anions, which in oxides usually puts it 0.2 to 0.7 eV under the highest, and with nitrogen can put it further. Its conduction edge passes over up to as many empty levels that are spread over fewer than ten atoms.", "run_times": ["r²SCAN and HSE06 on the channel's crystal (4 atoms): 11 s on 16 vCPUs (Intel Xeon).", "melt, quench and vibrations of the glass with PET-MAD, 6 runs (94 atoms): 1,918 to 2,191 s each on 4 vCPUs (AMD EPYC).", "r²SCAN relaxation of the glass in the DFT code, 6 runs (94 atoms): 501 to 1,686 s each on 16 vCPUs (AMD EPYC, Intel Xeon).", "levels of the glass in the DFT code, once with HSE06 and twice with dielectric-dependent PBE0, 6 runs (94 atoms): 224 to 385 s each on 16 vCPUs (AMD EPYC, Intel Xeon).", "melt and quench of the insulator on the channel with PET-MAD, 10 runs (285 atoms): 849 to 1,461 s each on 16 vCPUs (AMD EPYC, Intel Xeon).", "r²SCAN relaxation of the stack in the DFT code, 10 runs (375 atoms): 665 to 3,105 s each on 16 vCPUs (AMD EPYC, Intel Xeon)."]}